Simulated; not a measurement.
{"formula": "Fe2SiO4", "space_group": "Pnma", "property": "orbital make-up of the electronic states", "method": {"name": "r²SCAN+U (U = 2.5 eV on Fe), with Löwdin's projections of the states", "program": "our DFT code", "known_error": "In our tests on eleven compounds of Cr to Ni, VASP's U, which acts on other orbitals than our DFT code's, gave the d states 1 to 9 points more of the valence edge, in one made the lowest empty state another band's, and moved the d states' centre up by up to 0.4 eV and the anion's p down by up to 0.6 in the five where those were compared, while another choice of orbitals often changes a share by 10 to 60% of itself."}, "notes": ["Our DFT code projects the states on free atoms' orbitals, made orthogonal by Löwdin's method, and our own script averages over energy, so counts and shares are approximate.", "A shell's centre is the mean energy of the middle 80% of its filled states, over all its element's atoms, and its marks are the means around their 10% and 90% points. Its count includes its share of the bonds, so a formally empty shell has one too.", "What a shell has below the lowest energy that is counted, as in the 2s bands of N, O and F, is left out, so its count can be short.", "Energies are from the valence-band top, and states are counted down to −12 eV. A shell may have gaps between its marks, so its centre is a mean and needn't be a level. Weight in a distant band can pull a mark far out, and the centre too.", "The U lowers the filled states of the shell that it acts on and raises the empty ones, so these figures depend on its size.", "The shares of the highest filled and the lowest empty state are means over any states that are degenerate with them. Those within 0.3 eV can differ, since a flatter band nearby can outweigh that state.", "The rest of the states lies in shells that aren't named, such as most elements' outer s, or in no orbital, as between the atoms. Most metals' empty p shells aren't projected on, so their neighbours' counts and shares take in part of that weight.", "The remaining notes are on the crystal's structure and ground state.", "In our tests on oxides, the gap in r²SCAN with a U missed measured ones by 0.5 eV on average, and was about as often too wide as too narrow.", "r²SCAN+U can choose the wrong magnetic order, or give one to a crystal that really has none."], "caution": "The crystal's structure or ground state is in some doubt; see the notes after the results.", "structure": {"cell": {"a": 10.501, "b": 6.102, "c": 4.833}, "sites": [["Fe", "4a", 0, 0, 0], ["Fe", "4c", 0.22, 0.25, 0.4846], ["Si", "4c", 0.4024, 0.25, 0.9306], ["O", "4c", 0.0461, 0.25, 0.709], ["O", "4c", 0.4087, 0.25, 0.2671], ["O", "8d", 0.1664, 0.5365, 0.291]], "relaxed_in": "r²SCAN+U (U = 2.5 eV on Fe)", "starting_structure": "a measured one from the Crystallography Open Database"}, "values": {"filled_shells": {"Fe 3d": {"electrons_per_atom": 6.2, "centre_eV": -3.44, "lower_mark_eV": -6.2, "upper_mark_eV": -0.5}, "Si 3p": {"electrons_per_atom": 0.9, "centre_eV": -6.2, "lower_mark_eV": -7.4, "upper_mark_eV": -3.5}, "O 2p": {"electrons_per_atom": 5.2, "centre_eV": -4.68, "lower_mark_eV": -7.3, "upper_mark_eV": -2.1}}, "shares_within_0.3_eV_of_the_valence_band_top_percent": {"Fe 3d": 92, "O 2p": 7, "the rest": 1}, "shares_within_0.3_eV_of_the_conduction_band_bottom_percent": {"Fe 3d": 91, "O 2p": 3, "the rest": 5}, "shares_of_the_highest_filled_state_percent": {"Fe 3d": 89, "O 2p": 9, "the rest": 1}, "shares_of_the_lowest_empty_state_percent": {"Fe 3d": 59, "O 2p": 2, "Si 3p": 1, "the rest": 38}}, "ground_state": {"method": "r²SCAN+U", "program": "our DFT code", "energy_above_hull_meV_per_atom": 0, "magnetic_order": "antiferromagnetic"}, "notes_on_the_results": {"notes": ["The remaining notes are on the crystal's structure and ground state.", "The lowest calculated mixture of competing phases rests on the fitted energy of Fe, with which that metal's compounds are usually off by 0.1 eV for each of its atoms, and seldom by over 0.3. Alloys and other metal-rich compounds of Fe are left out in r²SCAN+U, and one of them might lower the mixture.", "The electrons with a U may settle in several states, and this is the lowest that a search found in this cell."]}, "run_times": {"this_property": ["Our DFT code, r²SCAN+U single point with density of states (28 atoms, 60 k-points, 648-point k-mesh for the density of states, spin-polarised): 1.9 min on 16 vCPUs (AMD EPYC)."]}}